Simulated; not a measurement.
{"formula": "Ge3O4", "space_group": "P4_2/mbc", "property": "large polarons", "method": {"name": "r²SCAN, by Fröhlich's model and Feynman's solution of it, from the band masses, the Born charges and the vibrations at Γ", "program": "dft", "known_error": "In our tests on six simple semiconductors and halides, the electrons' coupling lay within 20% of the value that follows from measurements in five (listed by Devreese, arXiv:cond-mat/0004497) and was half of it in CuCl (whose measured phonon we took from memory), and holes, edges of d or f bands and compounds of Pb, Bi or Po weren't tested."}, "notes": ["Masses are in electron masses, at the polar phonons' energy from each band edge, and α is the Fröhlich coupling. The model leaves out short-range forces, which can trap a carrier whatever its α.", "The remaining notes are on the crystal's structure and ground state.", "The gap in r²SCAN is typically 20 to 30% too narrow, by our tests."], "caution": "The crystal's structure or ground state is in some doubt; see the notes after the results.", "values": {"electron_frohlich_coupling": 1.26, "electron_polaron_binding_meV": 84, "electron_polaron_mass_m_e": 0.49, "hole_frohlich_coupling": null, "hole_polaron_binding_meV": null, "hole_polaron_mass_m_e": null, "mean_longitudinal_polar_phonon_meV": 65}, "structure": {"cell": {"a": 8.042, "c": 5.641}, "sites": [["Ge", "4d", 0, 0.5, 0.25], ["Ge", "8h", 0.1479, 0.1674, 0], ["O", "8g", 0.3318, 0.8318, 0.25], ["O", "8h", 0.1023, 0.6203, 0]], "relaxed_in": "r²SCAN", "starting_structure": "a guess, made by putting other elements into another crystal's structure, and relaxing or resizing it with learned potentials"}, "ground_state": {"method": "r²SCAN", "program": "dft", "energy_above_hull_meV_per_atom": 100, "magnetic_order": "none"}, "notes_on_the_results": {"notes": ["ε∞ is 4.81 and ε₀ is 14.5, and 1/ε∞ − 1/ε₀, as a mean over directions, is 0.139. The longitudinal polar modes that screen most lie between 35 and 84 meV.", "Electrons, at Γ: the conductivity mass is 0.39, and α uses ⟨√m⟩² = 0.38. Summed over the polar modes, α is 1.26, and with a mean phonon of 65 meV the length √(ħ/2mω) is 12.4 Å. The polaron is bound by 84.1 meV, and its mass is 0.49.", "Holes, at M: the conductivity mass is 1.9, and α uses ⟨√m⟩² = 2.2, over 2 bands. Summed over the polar modes, α is 3.09, and with a mean phonon of 65 meV the length √(ħ/2mω) is 5.2 Å. The polaron is bound by 209 meV, and its mass is 5.0. With the band's anisotropy, the coupling adds to the polaron's mass, to first order, as α = 4.52 would in a round band. The bands' mixing, which is left out, would make the polaron heavier. By direction and band, the masses run from about 0.78 to 19 or more, so one mass stands for them only roughly. So heavy a carrier, with so short a length, may really be a small polaron, which this model doesn't describe. Many carriers would lie further from the edge than the band was followed, so the conductivity mass and the polaron's mass are rough. None of these numbers for the holes counts as a value, since in r²SCAN another valley, or a flat stretch of the band, lies within 0.05 eV of their edge, and the model leaves that out.", "Each band within 0.12 eV of an edge is calculated out to 0.4 Å⁻¹ from it, and interpolated smoothly between the calculated directions. The conductivity mass is from the carriers' mean squared speed in those bands, by Boltzmann's weights. Their kT is set to two fifths of the phonons' energy, so that a parabolic band's current would be carried at that energy.", "For the coupling and the range of masses, a band is taken as a parabola in each direction, which understates α and the polaron's mass where it flattens further out. Where it doesn't reach the phonons' energy, the parabola is fitted where it comes nearest to that, and is rough. In the coupling, a split-off band counts by its Boltzmann factor at 300 K, or is left out if it's over 0.04 eV away and flat in some direction. A polaron's mass is the conductivity mass times the factor that Feynman's whole solution gives for the ellipsoid that best fits its band.", "The remaining notes are on the crystal's structure and ground state.", "Learned potentials relaxed some other structures of this formula and put them higher, and DFT didn't calculate them, so one may still be lower."]}, "run_times": {"this_property": ["r²SCAN DFPT Γ-point phonons, permittivity and Born charges with their ground state (28 atoms, 48 k-points, further k-points of its own for the field's response): 1.8 min on 16 vCPUs (AMD EPYC).", "r²SCAN single point with band energies, 2 runs (28 atoms, 24 k-points, bands at 49 k-points): 11 to 13 s each on 16 vCPUs (AMD EPYC).", "Together these used 35 vCPU-minutes."]}}